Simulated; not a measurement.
{"formula": "SrCeS2F", "space_group": "P4/nmm", "property": "magnetic ground state among collinear orders", "method": {"name": "r²SCAN", "program": "dft", "known_error": "On compounds of Ce, Yb and the actinides in our tests, it told rightly whether a magnet has a net moment or is an antiferromagnet in 29 of 41, and gave moments to 30 of 43 that have no magnetic order."}, "notes": ["The moments are spins alone, and a site's is that within a sphere whose radius is about 0.4 of its atom's shortest bond.", "r²SCAN leaves the 4f electron of trivalent Ce at the Fermi level, which can make an insulator a metal. A partly filled 4f shell has several states in r²SCAN, and a calculation can end in one that is up to 0.1 eV per atom above the lowest.", "r²SCAN can give a metal moments that are too large, or that the real one lacks, and can choose the wrong order.", "The moment on Ce is the spin alone, without the orbital moment, which opposes the spin and is usually larger."], "caution": "Some of these results are doubtful; see the notes after them.", "structure": {"origin_choice": 2, "cell": {"a": 4.091, "c": 14.081}, "sites": [["Sr", "2c", 0.25, 0.25, 0.0997], ["Ce", "2c", 0.25, 0.25, 0.6237], ["S", "2c", 0.25, 0.25, 0.4068], ["S", "2c", 0.25, 0.25, 0.8065], ["F", "2a", 0.75, 0.25, 0]], "relaxed_in": "r²SCAN", "starting_structure": "a calculated one from the Alexandria database"}, "values": {"magnetic_order": "antiferromagnetic", "kind_of_order_is_decided_in_this_method": false, "net_moment_μB_per_formula_unit": 0.0, "site_moments_μB": {"Ce": [0.93, -0.93]}, "list_of_orders": [{"order": "the ground state's order (spins opposed in none of the Ce–Ce pairs at 4.09 Å, all at 4.53 Å, none at 5.79 Å and all at 10.99 Å)", "energy_meV_per_magnetic_atom": -2.2}, {"order": "spins opposed in none of the Ce–Ce pairs at 4.09 Å, all at 4.53 Å, none at 5.79 Å and none at 10.99 Å", "energy_meV_per_magnetic_atom": -2.2}, {"order": "spins opposed in all of the Ce–Ce pairs at 4.09 Å, half at 4.53 Å, none at 5.79 Å and half at 10.99 Å", "energy_meV_per_magnetic_atom": -1.0}, {"order": "spins opposed in half of the Ce–Ce pairs at 4.09 Å, half at 4.53 Å, all at 5.79 Å and half at 10.99 Å", "energy_meV_per_magnetic_atom": -0.4}, {"order": "parallel spins", "energy_meV_per_magnetic_atom": 0}]}, "ground_state": {"method": "r²SCAN", "program": "dft", "energy_above_hull_meV_per_atom": 91}, "notes_on_the_results": {"notes": ["By their coarse meshes of k-points, the list's energies can be several meV off.", "The magnetic order is undecided, since the lowest states are too close to rank with confidence. One of them has a net moment of 1.0 μB per formula unit, and the values are for another. Spins are parallel out to 4.09 Å, and opposed in all of the Ce–Ce pairs at 4.53 Å and in none at 5.79 Å. The spins form alternating (001) layers, 3.5 to 10.6 Å apart. The pairs that S bridges at over 140° are Ce–S–Ce at 5.79 Å (163°), all parallel.", "This is the lowest state found from 11 collinear starts. The list's distances and energies, per Ce, are from rougher runs with fewer k-points, on the structure relaxed from parallel spins. With the full k-points, and relaxed only where that promised a gain, this state lies 2.0 meV per Ce below parallel spins. Relaxing this order promised next to no gain, so its structure is the one to which the parallel start relaxed. The list leaves out further states, from 0.0 up."]}}